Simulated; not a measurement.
{"material": "amorphous Hf₀.₇Ta₀.₃O₂.₁₅ on Ge", "family": "amorphous insulators on silicon, germanium and other cubic channels", "design": {"channel": "Ge", "host": "Hf", "guest": "Ta", "share": 0.3, "nitrogen": 0}, "what": "one periodic stack of amorphous Hf₀.₇Ta₀.₃O₂.₁₅ and Ge(001), with two interfaces", "formula": "Hf28Ta12Ge88O102", "method": "A stack is periodic, with two abrupt interfaces on Ge(001), and has no native oxide, interlayer, hydrogen or fixed charge. The insulator has just enough extra anions to take the electrons of the faces' cut bonds. The insulator was melted and quenched between the faces by the learned potential PET-MAD, with every mass set to 25 u, under restraints that keep the channel whole, its back bonds free of anions, the anions apart and the film unpolarised. Then r²SCAN relaxed it for up to about eight steps at one k-point, with the channel's inner planes held, and lined up the two sides by the potentials at their atoms. The insulator's edges are medians over 6 cells of the glass alone, which PET-MAD quenched and r²SCAN relaxed. They are from PBE0 with 1/ε∞ of exact exchange, in one snapshot of PET-MAD's zero-point and 300 K vibrations. The channel's edges are HSE06's at r²SCAN's lattice, with the valence edge raised as spin–orbit coupling raises r²SCAN's. The code is our DFT code, but for the channel's lattice and spin–orbit shift and the glass's ε∞, which are VASP's.", "check_against_measurements": {"summary": "This method failed its check, against internal photoemission from one group on 12 channels and photoemission from seven groups on silicon. Between channels, a change in the insulator's conduction edge over the channel's valence edge was 0.68 eV off (root mean square), where 0.5 was allowed and predicting no change gives 0.70. A change of insulator was 0.69 eV off for electrons, against 0.64, and 0.87 for holes, against 0.92. Without silica, both were about twice as far off as predicting no change. Against internal photoemission, the conduction edges of insulators other than silica lay 0.5 eV too low on silicon, on average, and 0.5 eV too high on germanium. Barriers for holes were 0.7 eV too high on average, and Al₂O₃'s and HfO₂'s on silicon 0.9 to 2.3 eV too high. Nine of the alloy channels weren't compared, SiGe among them. The channel's gap, which the barrier for electrons subtracts, is unchecked, as are the density, the permittivity and the bonds.", "properties": {}}, "caveats": ["The potential feels no long-range field, and it sets where the ions near the interface end up, and so the interface's dipole. Melting eight pairs again in r²SCAN moved their mean barriers by up to 0.7 eV, and the standard errors leave that out.", "A stack has a gap if r²SCAN gives it over 0.3 eV at its one k-point. The others are averaged in, and the mean is unsound if they are the majority.", "By our own rule, a cell is partly crystallised if its cations' strongest Bragg peak is over half a perfect crystal's. Glassy ones have 0.15 to 0.4 of it, and some lie between.", "The hybrid's gaps of these glasses can miss those of real films by about 2 eV either way. Silica's is 9.9 eV against a measured 8.9 (Afanas'ev and Stesmans, 2000)."], "against_photoemission": "This very pair wasn't compared. In the check's HfO₂ on Ge, the insulator's conduction edge over the channel's valence edge is 0.52 eV above one group's measured value, and the barrier for holes is within 0.1 eV of what follows from that group's gap of the insulator. This design may miss by another amount.", "this_stack": {"electron_barrier_ev": 2.145, "hole_barrier_ev": 2.988, "r2scan_gap_at_one_k_point_ev": 0.752}, "mean_of_all_stacks": {"electron_barrier_ev": 2.142, "hole_barrier_ev": 2.997, "percent_with_a_gap": 100.0}, "partly_crystallised": false, "strongest_bragg_peak_of_the_cations": 0.3, "mean_atom_of_the_channel_faces": {"bonds_to_insulator_anions": 2.062, "bonds_to_insulator_cations": 0.0, "bonds_along_the_face": 0.0, "share_with_under_four_bonds": 0.062}, "largest_force_left_ev_angstrom": 0.328, "quench_ps": 13.8, "structure_from_learned_potential": {"lattice_angstrom": [[11.361, 0.0, 0.0], [0.0, 11.361, 0.0], [0.0, 0.0, 31.878]], "sites_fractional": [["Ge", 0.0261, 0.027, 0.4644], ["Ge", 0.2422, 0.2359, 0.4514], ["Ge", 0.9844, 0.4802, 0.4377], ["Ge", 0.2705, 0.7733, 0.4456], ["Ge", 0.4856, 0.9816, 0.4451], ["Ge", 0.7895, 0.2655, 0.4478], ["Ge", 0.4979, 0.4932, 0.4445], ["Ge", 0.7598, 0.7583, 0.4436], ["Ge", 0.1348, 0.3677, 0.401], ["Ge", 0.373, 0.1238, 0.4025], ["Ge", 0.1195, 0.8907, 0.406], ["Ge", 0.3766, 0.6282, 0.4016], ["Ge", 0.6382, 0.372, 0.4036], ["Ge", 0.8924, 0.1133, 0.4047], ["Ge", 0.63, 0.8804, 0.4002], ["Ge", 0.8782, 0.6294, 0.3978], ["Ge", 0.0023, 0.247, 0.3575], ["Ge", 0.2488, 0.001, 0.3574], ["Ge", 0.0077, 0.7569, 0.3578], ["Ge", 0.252, 0.5012, 0.3575], ["Ge", 0.5022, 0.2515, 0.3594], ["Ge", 0.7546, 0.0066, 0.3577], ["Ge", 0.5028, 0.7525, 0.3573], ["Ge", 0.7499, 0.5019, 0.3565], ["Ge", 0.125, 0.125, 0.3118], ["Ge", 0.375, 0.375, 0.3118], ["Ge", 0.125, 0.625, 0.3118], ["Ge", 0.375, 0.875, 0.3118], ["Ge", 0.625, 0.125, 0.3118], ["Ge", 0.875, 0.375, 0.3118], ["Ge", 0.625, 0.625, 0.3118], ["Ge", 0.875, 0.875, 0.3118], ["Ge", 0.0, 0.0, 0.2673], ["Ge", 0.25, 0.25, 0.2673], ["Ge", 0.0, 0.5, 0.2673], ["Ge", 0.25, 0.75, 0.2673], ["Ge", 0.5, 0.0, 0.2673], ["Ge", 0.75, 0.25, 0.2673], ["Ge", 0.5, 0.5, 0.2673], ["Ge", 0.75, 0.75, 0.2673], ["Ge", 0.125, 0.375, 0.2227], ["Ge", 0.375, 0.125, 0.2227], ["Ge", 0.125, 0.875, 0.2227], ["Ge", 0.375, 0.625, 0.2227], ["Ge", 0.625, 0.375, 0.2227], ["Ge", 0.875, 0.125, 0.2227], ["Ge", 0.625, 0.875, 0.2227], ["Ge", 0.875, 0.625, 0.2227], ["Ge", 0.0, 0.25, 0.1782], ["Ge", 0.25, 0.0, 0.1782], ["Ge", 0.0, 0.75, 0.1782], ["Ge", 0.25, 0.5, 0.1782], ["Ge", 0.5, 0.25, 0.1782], ["Ge", 0.75, 0.0, 0.1782], ["Ge", 0.5, 0.75, 0.1782], ["Ge", 0.75, 0.5, 0.1782], ["Ge", 0.125, 0.125, 0.1336], ["Ge", 0.375, 0.375, 0.1336], ["Ge", 0.125, 0.625, 0.1336], ["Ge", 0.375, 0.875, 0.1336], ["Ge", 0.625, 0.125, 0.1336], ["Ge", 0.875, 0.375, 0.1336], ["Ge", 0.625, 0.625, 0.1336], ["Ge", 0.875, 0.875, 0.1336], ["Ge", 0.0016, 0.9941, 0.0896], ["Ge", 0.2561, 0.2508, 0.0892], ["Ge", 0.0032, 0.4992, 0.0887], ["Ge", 0.2596, 0.7398, 0.0884], ["Ge", 0.4976, 0.9987, 0.0896], ["Ge", 0.7515, 0.2486, 0.0865], ["Ge", 0.5003, 0.4946, 0.0842], ["Ge", 0.748, 0.7502, 0.0884], ["Ge", 0.1396, 0.3798, 0.0449], ["Ge", 0.3771, 0.1243, 0.0454], ["Ge", 0.1288, 0.8639, 0.049], ["Ge", 0.3731, 0.6167, 0.0366], ["Ge", 0.6248, 0.3656, 0.0373], ["Ge", 0.8798, 0.1158, 0.0442], ["Ge", 0.6127, 0.8673, 0.0452], ["Ge", 0.8727, 0.6219, 0.0453], ["Ge", 0.0132, 0.2496, 0.0053], ["Ge", 0.2402, 1.0, 0.0072], ["Ge", 0.0198, 0.7272, 0.0031], ["Ge", 0.2231, 0.5125, 0.9868], ["Ge", 0.5202, 0.208, 0.9947], ["Ge", 0.7309, 0.0028, 0.0049], ["Ge", 0.5142, 0.7317, 0.9933], ["Ge", 0.7831, 0.4753, 0.9986], ["O", 0.751, 0.7391, 0.7639], ["Hf", 0.5856, 0.434, 0.8331], ["O", 0.6422, 0.6495, 0.9736], ["O", 0.3351, 0.9044, 0.9813], ["Hf", 0.6254, 0.6439, 0.5328], ["O", 0.0843, 0.5944, 0.9744], ["Hf", 0.0504, 0.6737, 0.9072], ["O", 0.2436, 0.3184, 0.698], ["O", 0.4098, 0.454, 0.7407], ["Ta", 0.8629, 0.5626, 0.5894], ["O", 0.0119, 0.8259, 0.872], ["Hf", 0.0937, 0.2284, 0.8208], ["O", 0.6942, 0.5155, 0.5707], ["O", 0.6268, 0.5343, 0.7124], ["O", 0.0261, 0.791, 0.5366], ["O", 0.674, 0.2649, 0.5905], ["Hf", 0.3733, 0.0916, 0.5373], ["O", 0.2191, 0.1844, 0.7754], ["O", 0.8148, 0.1965, 0.7423], ["Hf", 0.2973, 0.4866, 0.6878], ["O", 0.6258, 0.1168, 0.8829], ["Hf", 0.307, 0.6605, 0.8285], ["O", 0.4489, 0.7425, 0.9447], ["O", 0.1784, 0.3836, 0.8408], ["O", 0.7889, 0.0101, 0.5674], ["Hf", 0.086, 0.7806, 0.6333], ["Hf", 0.7969, 0.9498, 0.6339], ["Hf", 0.4071, 0.7677, 0.6816], ["O", 0.6307, 0.7874, 0.8935], ["Ta", 0.8308, 0.3133, 0.7882], ["O", 0.4466, 0.901, 0.6398], ["O", 0.4579, 0.048, 0.8412], ["O", 0.7673, 0.9652, 0.8688], ["Ta", 0.3251, 0.8477, 0.9209], ["O", 0.8605, 0.6303, 0.7083], ["Hf", 0.1477, 0.6788, 0.7445], ["O", 0.4745, 0.9752, 0.913], ["O", 0.5415, 0.0331, 0.5728], ["O", 0.04, 0.774, 0.6997], ["O", 0.8179, 0.1133, 0.6551], ["O", 0.8224, 0.8904, 0.6943], ["Hf", 0.3091, 0.3903, 0.8803], ["O", 0.6809, 0.6556, 0.4738], ["O", 0.8045, 0.2674, 0.9183], ["O", 0.9562, 0.8948, 0.7746], ["O", 0.5167, 0.519, 0.5008], ["O", 0.36, 0.908, 0.5658], ["Ta", 0.6965, 0.6464, 0.916], ["O", 0.9015, 0.1784, 0.8175], ["O", 0.6577, 0.8509, 0.6219], ["O", 0.6149, 0.5914, 0.7986], ["Ta", 0.5424, 0.3891, 0.7186], ["Hf", 0.1189, 0.6084, 0.5295], ["O", 0.1407, 0.087, 0.9782], ["O", 0.7389, 0.2067, 0.4952], ["O", 0.9863, 0.5088, 0.8844], ["O", 0.1141, 0.5301, 0.7035], ["O", 0.2286, 0.011, 0.5103], ["Ta", 0.8909, 0.7927, 0.7326], ["Hf", 0.1936, 0.8718, 0.5428], ["O", 0.2783, 0.2075, 0.8887], ["Hf", 0.6184, 0.405, 0.6182], ["O", 0.806, 0.6958, 0.5591], ["Ta", 0.3061, 0.1936, 0.7257], ["O", 0.5138, 0.0439, 0.494], ["O", 0.1032, 0.1616, 0.4531], ["O", 0.0066, 0.3528, 0.7875], ["O", 0.8437, 0.4819, 0.8067], ["Hf", 0.2937, 0.991, 0.6312], ["O", 0.8476, 0.7044, 0.9042], ["O", 0.1954, 0.7996, 0.7911], ["O", 0.3974, 0.8571, 0.4591], ["O", 0.8484, 0.4119, 0.7279], ["O", 0.481, 0.7022, 0.5665], ["O", 0.5917, 0.8786, 0.8133], ["O", 0.4339, 0.6346, 0.6462], ["O", 0.4667, 0.2251, 0.7311], ["O", 0.1074, 0.0574, 0.8406], ["O", 0.2412, 0.8272, 0.6619], ["O", 0.3167, 0.1276, 0.5942], ["O", 0.5391, 0.801, 0.7223], ["O", 0.2658, 0.507, 0.5382], ["O", 0.4724, 0.3062, 0.8618], ["Hf", 0.8766, 0.8919, 0.9134], ["O", 0.0648, 0.5619, 0.4745], ["Hf", 0.9357, 0.373, 0.9228], ["O", 0.9465, 0.0536, 0.9101], ["O", 0.0615, 0.2701, 0.9524], ["Hf", 0.4001, 0.3823, 0.5229], ["O", 0.9279, 0.8556, 0.613], ["O", 0.7734, 0.9215, 0.9614], ["O", 0.2452, 0.4951, 0.6298], ["O", 0.2845, 0.2428, 0.5062], ["O", 0.6535, 0.3785, 0.7715], ["O", 0.4957, 0.2382, 0.5358], ["O", 0.725, 0.2983, 0.8378], ["Hf", 0.8035, 0.1548, 0.8727], ["O", 0.6402, 0.1139, 0.9839], ["Ta", 0.5913, 0.9448, 0.8688], ["O", 0.3018, 0.6559, 0.7138], ["O", 0.206, 0.7362, 0.9276], ["Ta", 0.5338, 0.8679, 0.5824], ["O", 0.4035, 0.5157, 0.8482], ["O", 0.8336, 0.8511, 0.4796], ["O", 0.671, 0.3124, 0.6758], ["O", 0.6442, 0.8283, 0.5381], ["Ta", 0.5734, 0.7518, 0.7768], ["O", 0.2619, 0.4589, 0.9363], ["O", 0.9065, 0.3721, 0.9913], ["Hf", 0.0408, 0.5179, 0.8179], ["O", 0.9913, 0.652, 0.7773], ["O", 0.2839, 0.0666, 0.6889], ["O", 0.1442, 0.6344, 0.8562], ["O", 0.8822, 0.3856, 0.4639], ["O", 0.1943, 0.7006, 0.5846], ["O", 0.2248, 0.9786, 0.9091], ["O", 0.0214, 0.2565, 0.8795], ["Hf", 0.9544, 0.4953, 0.6817], ["Hf", 0.0747, 0.8969, 0.8199], ["Hf", 0.3483, 0.5825, 0.5929], ["Ta", 0.8222, 0.2498, 0.6869], ["O", 0.4611, 0.2202, 0.9444], ["O", 0.2287, 0.7369, 0.4989], ["O", 0.3917, 0.3833, 0.4583], ["O", 0.6431, 0.525, 0.8816], ["O", 0.1981, 0.5577, 0.7862], ["O", 0.8029, 0.4699, 0.6352], ["O", 0.3609, 0.7919, 0.8654], ["O", 0.4198, 0.7093, 0.7854], ["O", 0.1424, 0.9323, 0.6012], ["O", 0.9753, 0.6222, 0.6302], ["O", 0.4743, 0.4048, 0.6631], ["O", 0.4681, 0.4496, 0.5802], ["O", 0.9812, 0.5103, 0.555], ["O", 0.8009, 0.5098, 0.9445], ["Hf", 0.8561, 0.8588, 0.5408], ["Hf", 0.7548, 0.5536, 0.7546], ["Hf", 0.1151, 0.1172, 0.9139], ["O", 0.9899, 0.8008, 0.9556], ["Ta", 0.4449, 0.1468, 0.8874], ["Hf", 0.6555, 0.1495, 0.5455], ["O", 0.9612, 0.3197, 0.6677]]}, "structure_after_r2scan": {"lattice_angstrom": [[11.361, 0.0, 0.0], [0.0, 11.361, 0.0], [0.0, 0.0, 31.878]], "sites_fractional": [["Ge", 0.0607, 0.0611, 0.4905], ["Ge", 0.2499, 0.2502, 0.4494], ["Ge", 0.9832, 0.4794, 0.4374], ["Ge", 0.2586, 0.7784, 0.4455], ["Ge", 0.4786, 0.9837, 0.4438], ["Ge", 0.7928, 0.2596, 0.4486], ["Ge", 0.4924, 0.4902, 0.4444], ["Ge", 0.7579, 0.7586, 0.4449], ["Ge", 0.1327, 0.372, 0.4001], ["Ge", 0.3701, 0.1263, 0.4017], ["Ge", 0.1009, 0.8993, 0.4052], ["Ge", 0.3735, 0.6312, 0.4014], ["Ge", 0.6374, 0.3695, 0.4031], ["Ge", 0.8989, 0.1087, 0.4026], ["Ge", 0.6291, 0.8811, 0.402], ["Ge", 0.8758, 0.6301, 0.3993], ["Ge", 0.0033, 0.248, 0.3567], ["Ge", 0.2445, 0.9993, 0.3578], ["Ge", 0.005, 0.7551, 0.3572], ["Ge", 0.2515, 0.5024, 0.3567], ["Ge", 0.5015, 0.25, 0.3583], ["Ge", 0.7546, 0.0053, 0.3573], ["Ge", 0.5029, 0.754, 0.3576], ["Ge", 0.7501, 0.5018, 0.3567], ["Ge", 0.125, 0.125, 0.3118], ["Ge", 0.375, 0.375, 0.3118], ["Ge", 0.125, 0.625, 0.3118], ["Ge", 0.375, 0.875, 0.3118], ["Ge", 0.625, 0.125, 0.3118], ["Ge", 0.875, 0.375, 0.3118], ["Ge", 0.625, 0.625, 0.3118], ["Ge", 0.875, 0.875, 0.3118], ["Ge", 0.0, 0.0, 0.2673], ["Ge", 0.25, 0.25, 0.2673], ["Ge", 0.0, 0.5, 0.2673], ["Ge", 0.25, 0.75, 0.2673], ["Ge", 0.5, 0.0, 0.2673], ["Ge", 0.75, 0.25, 0.2673], ["Ge", 0.5, 0.5, 0.2673], ["Ge", 0.75, 0.75, 0.2673], ["Ge", 0.125, 0.375, 0.2227], ["Ge", 0.375, 0.125, 0.2227], ["Ge", 0.125, 0.875, 0.2227], ["Ge", 0.375, 0.625, 0.2227], ["Ge", 0.625, 0.375, 0.2227], ["Ge", 0.875, 0.125, 0.2227], ["Ge", 0.625, 0.875, 0.2227], ["Ge", 0.875, 0.625, 0.2227], ["Ge", 0.0, 0.25, 0.1782], ["Ge", 0.25, 0.0, 0.1782], ["Ge", 0.0, 0.75, 0.1782], ["Ge", 0.25, 0.5, 0.1782], ["Ge", 0.5, 0.25, 0.1782], ["Ge", 0.75, 0.0, 0.1782], ["Ge", 0.5, 0.75, 0.1782], ["Ge", 0.75, 0.5, 0.1782], ["Ge", 0.125, 0.125, 0.1336], ["Ge", 0.375, 0.375, 0.1336], ["Ge", 0.125, 0.625, 0.1336], ["Ge", 0.375, 0.875, 0.1336], ["Ge", 0.625, 0.125, 0.1336], ["Ge", 0.875, 0.375, 0.1336], ["Ge", 0.625, 0.625, 0.1336], ["Ge", 0.875, 0.875, 0.1336], ["Ge", 0.9985, 0.9965, 0.0899], ["Ge", 0.2538, 0.2535, 0.0896], ["Ge", 0.0005, 0.5025, 0.0892], ["Ge", 0.2562, 0.7426, 0.0889], ["Ge", 0.4956, 0.9996, 0.0898], ["Ge", 0.7483, 0.2499, 0.0864], ["Ge", 0.4981, 0.4956, 0.0848], ["Ge", 0.7451, 0.7526, 0.0885], ["Ge", 0.1348, 0.3825, 0.0454], ["Ge", 0.3707, 0.1241, 0.0458], ["Ge", 0.1247, 0.8662, 0.0491], ["Ge", 0.3695, 0.6185, 0.0377], ["Ge", 0.6189, 0.3679, 0.0367], ["Ge", 0.874, 0.1153, 0.0437], ["Ge", 0.6091, 0.8692, 0.0443], ["Ge", 0.8705, 0.6259, 0.0452], ["Ge", 0.0004, 0.2583, 0.0085], ["Ge", 0.2375, 0.9974, 0.0072], ["Ge", 0.0148, 0.733, 0.0031], ["Ge", 0.2187, 0.5154, 0.9883], ["Ge", 0.5108, 0.209, 0.9951], ["Ge", 0.7226, 0.0074, 0.0042], ["Ge", 0.5072, 0.7319, 0.9939], ["Ge", 0.7762, 0.4815, 0.9996], ["O", 0.7379, 0.7434, 0.7654], ["Hf", 0.5672, 0.432, 0.8352], ["O", 0.6362, 0.6532, 0.9739], ["O", 0.3369, 0.9024, 0.9826], ["Hf", 0.6198, 0.6435, 0.5332], ["O", 0.0879, 0.6075, 0.9736], ["Hf", 0.0386, 0.6811, 0.9076], ["O", 0.2242, 0.3147, 0.7015], ["O", 0.3946, 0.4591, 0.7408], ["Ta", 0.8559, 0.5608, 0.5895], ["O", 0.9988, 0.83, 0.8708], ["Hf", 0.0872, 0.2352, 0.8238], ["O", 0.6896, 0.5127, 0.5705], ["O", 0.6137, 0.5411, 0.7147], ["O", 0.0196, 0.7857, 0.5399], ["O", 0.6693, 0.2634, 0.5917], ["Hf", 0.3706, 0.0947, 0.5373], ["O", 0.2099, 0.1832, 0.7787], ["O", 0.8075, 0.1981, 0.7458], ["Hf", 0.2673, 0.4859, 0.6944], ["O", 0.6102, 0.1168, 0.8843], ["Hf", 0.2992, 0.6653, 0.8295], ["O", 0.4371, 0.7341, 0.945], ["O", 0.1691, 0.394, 0.8396], ["O", 0.7802, 0.0129, 0.5682], ["Hf", 0.0739, 0.7826, 0.6348], ["Hf", 0.7857, 0.9529, 0.636], ["Hf", 0.3972, 0.7727, 0.6814], ["O", 0.6288, 0.7901, 0.8944], ["Ta", 0.8199, 0.3175, 0.7907], ["O", 0.432, 0.9066, 0.6381], ["O", 0.4453, 0.0459, 0.8434], ["O", 0.7585, 0.9697, 0.8663], ["Ta", 0.3293, 0.8524, 0.922], ["O", 0.8474, 0.6329, 0.7106], ["Hf", 0.137, 0.6924, 0.7463], ["O", 0.4786, 0.9668, 0.9162], ["O", 0.5341, 0.0328, 0.5714], ["O", 0.027, 0.778, 0.7], ["O", 0.8068, 0.1152, 0.6579], ["O", 0.8076, 0.8896, 0.6952], ["Hf", 0.2993, 0.3951, 0.8807], ["O", 0.6746, 0.6567, 0.4745], ["O", 0.7995, 0.2709, 0.9194], ["O", 0.9443, 0.9035, 0.7742], ["O", 0.5122, 0.5144, 0.5005], ["O", 0.3545, 0.9089, 0.5616], ["Ta", 0.6899, 0.647, 0.916], ["O", 0.8918, 0.1868, 0.8221], ["O", 0.646, 0.857, 0.6227], ["O", 0.5988, 0.595, 0.7999], ["Ta", 0.5298, 0.3957, 0.7187], ["Hf", 0.1134, 0.6033, 0.5306], ["O", 0.1348, 0.0686, 0.975], ["O", 0.7384, 0.2055, 0.496], ["O", 0.9805, 0.5126, 0.8856], ["O", 0.0952, 0.5331, 0.7072], ["O", 0.206, 0.014, 0.5121], ["Ta", 0.8775, 0.7954, 0.7344], ["Hf", 0.1883, 0.8618, 0.5458], ["O", 0.2534, 0.2193, 0.8863], ["Hf", 0.6147, 0.4041, 0.6194], ["O", 0.7989, 0.6947, 0.5603], ["Ta", 0.2953, 0.1935, 0.7288], ["O", 0.5058, 0.0472, 0.4927], ["O", 0.1111, 0.1641, 0.4541], ["O", 0.9965, 0.3561, 0.7898], ["O", 0.8345, 0.4865, 0.8087], ["Hf", 0.2808, 0.9969, 0.6333], ["O", 0.8418, 0.704, 0.9034], ["O", 0.1837, 0.8101, 0.7928], ["O", 0.38, 0.8678, 0.459], ["O", 0.8354, 0.4148, 0.7302], ["O", 0.4731, 0.703, 0.5639], ["O", 0.5778, 0.8779, 0.8136], ["O", 0.4389, 0.6526, 0.6432], ["O", 0.4538, 0.2324, 0.7329], ["O", 0.0987, 0.0606, 0.8448], ["O", 0.2286, 0.8337, 0.6627], ["O", 0.3101, 0.1269, 0.5937], ["O", 0.5275, 0.8066, 0.7221], ["O", 0.2612, 0.5045, 0.5404], ["O", 0.4521, 0.307, 0.8642], ["Hf", 0.862, 0.895, 0.9123], ["O", 0.0634, 0.5557, 0.4759], ["Hf", 0.9307, 0.3757, 0.9243], ["O", 0.9381, 0.0534, 0.9106], ["O", 0.0515, 0.2647, 0.9556], ["Hf", 0.3957, 0.3834, 0.5246], ["O", 0.9181, 0.8607, 0.6145], ["O", 0.7574, 0.9296, 0.959], ["O", 0.243, 0.5025, 0.6346], ["O", 0.2823, 0.2426, 0.5063], ["O", 0.641, 0.3831, 0.7732], ["O", 0.4911, 0.2382, 0.5373], ["O", 0.7092, 0.3009, 0.8392], ["Hf", 0.782, 0.1598, 0.8741], ["O", 0.6364, 0.1237, 0.9846], ["Ta", 0.5836, 0.9491, 0.8685], ["O", 0.2857, 0.6618, 0.712], ["O", 0.1859, 0.7768, 0.9253], ["Ta", 0.5239, 0.8678, 0.5822], ["O", 0.3931, 0.5204, 0.848], ["O", 0.8326, 0.849, 0.4818], ["O", 0.6641, 0.3156, 0.678], ["O", 0.641, 0.8284, 0.5395], ["Ta", 0.5586, 0.7535, 0.7767], ["O", 0.2581, 0.4631, 0.9381], ["O", 0.9016, 0.3798, 0.9922], ["Hf", 0.0329, 0.5225, 0.819], ["O", 0.9813, 0.6619, 0.7786], ["O", 0.2744, 0.0687, 0.6908], ["O", 0.1398, 0.638, 0.8585], ["O", 0.8857, 0.3792, 0.4635], ["O", 0.193, 0.7012, 0.5853], ["O", 0.2705, 0.018, 0.9078], ["O", 0.0208, 0.2643, 0.8827], ["Hf", 0.9373, 0.4988, 0.6836], ["Hf", 0.0603, 0.9054, 0.8202], ["Hf", 0.3462, 0.582, 0.5956], ["Ta", 0.8131, 0.2511, 0.6903], ["O", 0.44, 0.2092, 0.946], ["O", 0.2193, 0.7356, 0.4985], ["O", 0.3843, 0.3808, 0.4586], ["O", 0.6299, 0.5261, 0.8825], ["O", 0.1883, 0.5674, 0.786], ["O", 0.7928, 0.474, 0.6365], ["O", 0.3605, 0.7924, 0.8669], ["O", 0.4023, 0.7159, 0.7838], ["O", 0.134, 0.9326, 0.6012], ["O", 0.9662, 0.6242, 0.6309], ["O", 0.4713, 0.4084, 0.6629], ["O", 0.4641, 0.4504, 0.581], ["O", 0.9763, 0.5072, 0.5563], ["O", 0.7946, 0.5128, 0.9451], ["Hf", 0.8474, 0.8589, 0.5429], ["Hf", 0.741, 0.557, 0.7575], ["Hf", 0.1056, 0.1214, 0.9147], ["O", 0.9721, 0.8033, 0.9564], ["Ta", 0.4078, 0.1287, 0.8919], ["Hf", 0.653, 0.1486, 0.5464], ["O", 0.9498, 0.3233, 0.6703]]}, "definitions": "The barrier for holes is the channel's valence edge less the insulator's, and that for electrons is the insulator's conduction edge less the channel's. By our own rule, the glass's valence edge passes over one filled level for every 20 anions, which in oxides usually puts it 0.2 to 0.7 eV under the highest, and with nitrogen can put it further. Its conduction edge passes over up to as many empty levels that are spread over fewer than ten atoms.", "run_times": ["r²SCAN and HSE06 on the channel's crystal in our DFT code (8 atoms): 44 s on 16 vCPUs (Intel Xeon).", "melt, quench and vibrations of the glass with PET-MAD, 6 runs (104 atoms): 1,465 to 3,469 s each on 4 vCPUs (AMD EPYC, Intel Xeon).", "r²SCAN relaxation of the glass in our DFT code, 6 runs (104 atoms): 164 to 480 s each on 16 vCPUs (AMD EPYC).", "levels of the glass in our DFT code, once with HSE06 and twice with dielectric-dependent PBE0, 6 runs (104 atoms): 425 to 805 s each on 16 vCPUs (AMD EPYC, Intel Xeon).", "melt and quench of the insulator on the channel with PET-MAD, 10 runs (230 atoms): 439 to 1,492 s each on 16 vCPUs (AMD EPYC, Intel Xeon).", "r²SCAN relaxation of the stack in our DFT code, 10 runs (230 atoms): 470 to 697 s each on 16 vCPUs (AMD EPYC, Intel Xeon)."]}